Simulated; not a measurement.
{"formula": "LuC2", "space_group": "I4/mmm", "property": "relaxed structure and ground state", "method": {"name": "AM05", "program": "VASP 6.6.1", "in_general": "The crystal is relaxed with density functional theory in VASP, a plane-wave PAW code, using AM05, a GGA functional, with spin. DFT starts from a learned potential's guess (PET-MAD or PET-OMat) where that lies near the starting structure, and from the starting structure too where the guess goes far. A few collinear magnetic orders are tried wherever a moment survives, and the relaxation keeps the starting symmetry unless such an order lowers it. All this is at 0 K, for perfectly ordered crystals, without zero-point energy, spin–orbit coupling, a Hubbard U or long-range dispersion forces. VASP gives the energies, forces and stresses, and our own optimiser moves the atoms and the cell, with the stress corrected for the finite cutoff."}, "structure": {"cell": {"a": 3.518, "c": 6.002}, "sites": [["Lu", "2a", 0, 0, 0], ["C", "4e", 0, 0, 0.3911]], "relaxed_in": "AM05", "starting_structure": "a calculated one from the Materials Project", "before_relaxation": {"space_group": "I4/mmm", "cell": {"a": 3.566, "c": 6.058}, "sites": [["Lu", "2a", 0, 0, 0], ["C", "4e", 0, 0, 0.3921]]}}, "values": {"volume_Å3_per_atom": 12.38, "density_g_per_cm3": 8.9, "band_gap_eV": 0.0, "magnetic_order": "none"}, "notes_on_the_results": {"notes": ["Relaxed LuC₂: space group I4/mmm, 3 atoms in the primitive cell, 12.38 Å³ per atom, 8.90 g/cm³", "Neighbours: Lu has 10 C (2 at 2.35 and 8 at 2.57 Å) and 4 Lu at 3.52 Å. C has 1 C at 1.31 Å and 5 Lu (1 at 2.35 and 4 at 2.57 Å).", "Elemental C couldn't be calculated in AM05, so there is no formation energy.", "Magnetism: no moments. No lower state came from starting with parallel spins.", "Band gap (AM05): none, so it is a metal. The density of states at the Fermi level, averaged over about 0.1 eV, is 0.23 per eV per atom."]}, "run_times": {"this_calculation": ["VASP, AM05 single point, 3 runs (3 atoms, light settings): from 9 s (600 k-points) to 18 s (600 k-points, spin-polarised) on 16 vCPUs, summing to 45 s.", "The learned potential PET-OMat, finite-difference Hessian to precondition DFT's relaxation, 2 runs (3 atoms): 13 s each on 4 vCPUs (AMD EPYC).", "VASP, AM05 relaxation, 2 runs (3 atoms): 31 s (576 k-points, 4 steps) and 55 s (15×15×15 k-mesh, 3 steps) on 16 vCPUs (Intel Xeon).", "VASP, AM05 single point with band energies (3 atoms, 1,152 k-points, bands at 307 k-points): 31 s on 16 vCPUs (AMD EPYC).", "Together these used 45 vCPU-minutes."]}}